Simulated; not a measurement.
{"formula": "SrYAuSe2S", "space_group": "Cmcm", "property": "Mössbauer parameters", "of": {"nucleus": "197Au"}, "method": {"name": "r²SCAN", "program": "dft", "known_error": "Those of linear gold(I) were 11 to 38% too small, and those of square-planar gold(III) up to 1.9 mm/s off, most of all where the measured one is near zero."}, "notes": ["Spin–orbit coupling is left out, which can move the gradients at and beside Au. In our tests it moved some heavy elements' by next to nothing, and Bi's in Bi₂Se₃ by over half.", "Where the asymmetry is near 1, the signs and Vzz's axis say little.", "The remaining notes are on the crystal's structure and ground state.", "The gap in r²SCAN is typically 20 to 30% too narrow, by our tests."], "structure": {"cell": {"a": 4.121, "b": 13.642, "c": 10.404}, "sites": [["Sr", "4c", 0, 0.2554, 0.25], ["Y", "4a", 0, 0, 0], ["Au", "4c", 0, 0.5279, 0.25], ["Se", "8f", 0, 0.3551, 0.5541], ["S", "4c", 0, 0.9169, 0.25]], "relaxed_in": "r²SCAN", "starting_structure": "a calculated one from the Open Quantum Materials Database"}, "values": {"sites": {"Au": {"isomer_shift_mm_per_s": null, "quadrupole_splitting_mm_per_s": 0.74, "Vzz_1e21_V_per_m2": 6.11, "asymmetry": 0.93, "Vzz_axis": "along a"}}}, "ground_state": {"method": "r²SCAN", "program": "dft", "energy_above_hull_meV_per_atom": 73, "magnetic_order": "none"}, "notes_on_the_results": {"notes": ["The parameters are for atoms at rest. Velocities are for the γ ray of 77.3 keV. The splitting has the sign of eQVzz, for the ground level's tabulated quadrupole moment Q of +547 mb (Stone, IAEA, INDC(NDS)-0833, 2021).", "At Au the isomer shift comes out as −1.26 mm/s.", "By Löwdin's projections in the DFT code, Au's d orbitals hold 9.72 electrons, and dxy + dx²−y² − (dxz + dyz)/2 − dz² is −0.01, with z along the axis of Vzz. These counts move charge from anions to cations, so they compare only between sites with like neighbours, and to about 0.03 electron. A positive imbalance makes Vzz more positive, but uneven p orbitals, which aren't counted, often outweigh it.", "The isomer shift is against a source in Pt, from the density at the nucleus by a straight line that is fitted to the measured shifts of 12 sites. It misses those by nearly a fifth of their range, so the shift isn't given as a value."]}, "run_times": {"this_property": ["r²SCAN single point with electric field gradients (12 atoms, 144 k-points): 64 s on 4 vCPUs (Intel Xeon).", "r²SCAN single point (12 atoms, 144 k-points): 26 s on 4 vCPUs (AMD EPYC).", "Together these used 6.0 vCPU-minutes."]}}